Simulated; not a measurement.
{"defect": "Mg in place of Hf", "place": "2.4 Å from the electrode's outer plane at interface 1", "stack": "amorphous HfO₂ between TiN(001) electrodes", "series": ["Mg in place of the oxide's cation, in a stack of amorphous HfO₂ between TiN(001) electrodes, by its depth", "Impurities in place of the oxide's cation at interface 1, in a stack of amorphous HfO₂ between TiN(001) electrodes, by the element", "Mg in place of the oxide's cation at the interface, for amorphous HfO₂ between electrodes, by the electrode"], "model": "The clean cell has 289 atoms and an area of 116 Å², with sides of 10.8 and 10.8 Å. It repeats the electrode and the oxide with no vacuum, so it's a shorted capacitor with two interfaces, whose outer planes of metal are 18.8 Å apart. The electrode is 5 atomic planes of rock-salt TiN(001). It has r²SCAN's lattice. The oxide has its exact formula, with no further oxygen for the electrode. So thin a glass lies partly in layers along the electrodes. The learned potential PET-MAD melted the oxide and cooled it over 19 ps to its bulk's density, with springs that kept the electrode whole and the layers from mixing. r²SCAN took the lowest of 3 such stacks, tried 14 local disturbances on it (none of the last round lowered it by over 0.06 eV), and relaxed its atoms and period. It is one model, and a real interface has many structures. A barrier comes from a straight line through the oxide's inner potentials, extended towards the metal, though in a glass they can bend. ", "method": "Plane-wave PAW DFT, with waves that fade out about a cutoff of 510 eV and end at 561, a shifted 2×2×1 k-mesh and 0.2 eV of Gaussian smearing, extrapolated to none. The meta-GGA r²SCAN relaxed all the atoms. The screened hybrid HSE06, the meta-GGA LAK and the GGA PBEsol are single points on its structures. Each functional's last run had a search for lower electronic states, and a free spin unless a note says otherwise. A hybrid gives the oxide the widest gap of these, and is the least suited to the metal. The learned potential PET-MAD relaxed 13 starts at this site. r²SCAN relaxed 3 of the resulting forms. Before r²SCAN's lowest form was chosen, another learned potential relaxed 64 distortions of the best so far, and r²SCAN relaxed 1 of the new forms that it gave. The lattice is the clean stack's. Every formation energy includes r²SCAN's step to a 4×4×1 mesh, which is −0.04 eV. The oxide's band edges are its bulk's in the same functional, lined up by the potential at its inner atoms. A glass's lie in the tails of its bands. The cell is neutral, so any charge on the defect comes from the electrodes, whose Fermi level sets it. Every value is for this cell's 8.6 × 10¹³ defects per cm², with no correction to a lone defect. Inside the oxide that density favours smaller charges, lowers a positive defect's levels and raises a negative one's. No value has vibrations or temperature.", "known_errors": "Against 10 measured barriers for electrons, in stacks with stoichiometric interfaces, HSE06 was 1.34 eV off on average (42% of their size), mostly too low. That failed our check, as it did no better between like cases than predicting no change. Against 8 measured barriers for electrons, in stacks with oxidised interfaces, HSE06 was 0.80 eV off on average (25% of their size), mostly too low. That failed our check, as it did no better between like cases than predicting no change. A defect's shift of the barrier had the measured sign in 9 of 9 cases in HSE06, as a median over sites, though 7 of those medians were under 0.1 eV. No formation energy or size of a shift was checked. Where this model's barriers differ from a real gate's, a defect inside the oxide can take another charge there, and its energy differs by about its charge times that. In r²SCAN, doubling the cell's area (at one k-point) lowered the formation energies of charged defects inside the oxide by 0.07 to 0.21 eV in HfO₂ (four cases, averaging 3.5% of their mean size) and by 0.4 to 0.5 eV in SiO₂ (three, 23%). It moved two in amorphous Al₂O₃ by −0.1 and +0.7 eV, the second of which had rebuilt the small cell's glass, and two at an interface by up to 0.06 eV. A harder search, from other random starts, agreed within 0.02 eV in 22 of 23 sampled cases, and lowered one O vacancy in a glass by 1.4 eV (23%). Both used only PET-MAD. Further starts from another learned potential lowered 5 of 50 cases by over 0.1 eV, by a median of 0.4 eV (19%) and up to 4.8, and the method says whether this case had those. No search annealed, so a lower form can still be missed, above all in a glass.", "conventions": "A formation energy exchanges atoms with hcp Mg and hcp Hf. A solid element has its r²SCAN structure and no spin, and a hybrid's energy for a metal is a doubtful zero. Edges and peaks count from the Fermi level, and the near atoms' places from the defect, with z rising through the oxide from interface 1 to 2. The barrier runs from the Fermi level to the oxide's conduction edge. The bands' shift fades towards a far electrode because the two are shorted. The barrier's shift follows that of the bands back to the nearer interface, and a positive one raises the electrode's effective work function. A peak is one in the density of Kohn–Sham states on the oxide's atoms near the defect, between −5 and +2.8 eV, and isn't a charge transition level. An orbital of both spins that lay wholly on those atoms would count as two states.", "the_site_in_the_clean_stack_in_r²SCAN": [{"atom": "Hf229", "bonds_angstrom": ["O 1.97", "O 2.10", "O 2.10", "N 2.17", "O 2.17", "O 2.19"], "bader_charge": 2.61}], "formation_energy_eV": {"HSE06": 0.71, "LAK": 0.3, "r²SCAN": 0.6, "PBEsol": 0.91}, "electron_barrier_of_the_clean_interface_eV": {"HSE06": 1.32, "LAK": 1.04, "r²SCAN": 1.04, "PBEsol": 0.93}, "shift_of_that_barrier_eV": {"HSE06": 0.27, "LAK": 0.28, "r²SCAN": 0.26, "PBEsol": 0.23}, "agreement_of_the_functionals": {"formation_energy": "the same sign in all, with a spread of 0.61 eV, or 97% of its mean size", "shift_of_the_barrier": "the same sign in all, with a spread of 0.05 eV, or 19% of its mean size"}, "relaxed_structure": {"r²SCAN": {"bonds_angstrom": {"Mg290": {"O144": 1.97, "O182": 2.03, "O289": 2.15, "O278": 2.16, "O186": 2.28, "N121": 2.33}}, "largest_move_of_a_host_atom_angstrom": {"within 5 Å": 0.12, "beyond": 0.06}, "near_atoms_angstrom": {"Mg290": [0.0, 0.0, 0.0], "O144": [-0.4, 1.9, -0.31], "O182": [-0.27, 0.23, 2.0], "O289": [2.13, -0.13, -0.29], "O278": [0.33, -2.12, -0.24], "O186": [-2.1, -0.86, -0.23], "N121": [-0.02, -0.25, -2.32], "Ti125": [-0.41, 1.81, -2.34], "Ti124": [2.06, 0.12, -2.37], "Ti129": [-2.11, -0.63, -2.36], "Hf161": [2.28, -2.27, 0.38], "Hf243": [-1.6, -2.91, -0.16], "Ti128": [0.45, -2.35, -2.42], "Hf275": [-1.67, -0.96, 2.85], "O255": [2.51, -1.12, 2.09], "Hf224": [-0.68, 2.15, 2.85], "N113": [1.66, 2.2, -2.46]}}}, "other_minima_without_the_electronic_search": {"r²SCAN": [{"eV_higher": 0.12, "bonded_to": "five O and one N"}, {"eV_higher": 0.46, "bonded_to": "four O"}]}, "electrons": {"HSE06": {"oxide_edges_nearest_the_defect_in_the_clean_stack_eV": {"valence": -4.25, "conduction": 1.31}, "those_edges_as_the_layer_of_defects_shifts_them_eV": {"valence": -4.04, "conduction": 1.51}, "peaks_that_it_adds_in_that_gap": "none found", "bader_electrons_gained_by_the_electrode": -0.91, "bader_charges": {"Mg290": 1.76, "O144": -1.4, "O182": -1.43, "O289": -1.42, "O278": -1.43, "O186": -1.43, "N121": -1.86}, "their_changes_from_the_clean_stack": {"O144": -0.03, "O182": -0.03, "O289": -0.02, "O278": -0.01, "O186": -0.01, "N121": 0.04}, "spin_on_the_near_atoms_muB": 0.0, "shift_of_the_oxide's_bands_eV_by_distance_from_that_interface": {"4 Å": 0.2, "7 Å": 0.18, "10 Å": 0.15, "12 Å": 0.11, "14 Å": 0.07}}, "LAK": {"oxide_edges_nearest_the_defect_in_the_clean_stack_eV": {"valence": -3.56, "conduction": 1.03}, "those_edges_as_the_layer_of_defects_shifts_them_eV": {"valence": -3.34, "conduction": 1.24}, "peaks_that_it_adds_in_that_gap": "none found", "bader_electrons_gained_by_the_electrode": -0.93, "bader_charges": {"Mg290": 1.76, "O144": -1.4, "O182": -1.43, "O289": -1.42, "O278": -1.43, "O186": -1.43, "N121": -1.88}, "their_changes_from_the_clean_stack": {"O144": -0.03, "O182": -0.03, "O289": -0.02, "O278": -0.01, "O186": -0.01, "N121": 0.05}, "spin_on_the_near_atoms_muB": 0.0, "shift_of_the_oxide's_bands_eV_by_distance_from_that_interface": {"4 Å": 0.21, "7 Å": 0.19, "10 Å": 0.16, "12 Å": 0.12, "14 Å": 0.07}}, "r²SCAN": {"oxide_edges_nearest_the_defect_in_the_clean_stack_eV": {"valence": -3.41, "conduction": 1.04}, "those_edges_as_the_layer_of_defects_shifts_them_eV": {"valence": -3.2, "conduction": 1.24}, "peaks_that_it_adds_in_that_gap": "none found", "bader_electrons_gained_by_the_electrode": -0.88, "bader_charges": {"Mg290": 1.76, "O144": -1.38, "O182": -1.41, "O289": -1.4, "O278": -1.41, "O186": -1.41, "N121": -1.82}, "their_changes_from_the_clean_stack": {"O144": -0.04, "O182": -0.03, "O289": -0.02, "O278": -0.01, "O186": -0.01, "N121": 0.04}, "spin_on_the_near_atoms_muB": 0.0, "shift_of_the_oxide's_bands_eV_by_distance_from_that_interface": {"4 Å": 0.2, "7 Å": 0.18, "10 Å": 0.15, "12 Å": 0.11, "14 Å": 0.07}}, "PBEsol": {"oxide_edges_nearest_the_defect_in_the_clean_stack_eV": {"valence": -2.97, "conduction": 0.92}, "those_edges_as_the_layer_of_defects_shifts_them_eV": {"valence": -2.79, "conduction": 1.1}, "peaks_that_it_adds_in_that_gap": "none found", "bader_electrons_gained_by_the_electrode": -0.81, "bader_charges": {"Mg290": 1.74, "O144": -1.32, "O182": -1.36, "O289": -1.35, "O278": -1.36, "O186": -1.35, "N121": -1.73}, "their_changes_from_the_clean_stack": {"O144": -0.04, "O182": -0.03, "O289": -0.03, "O278": -0.02, "O186": -0.01, "N121": 0.04}, "spin_on_the_near_atoms_muB": 0.0, "shift_of_the_oxide's_bands_eV_by_distance_from_that_interface": {"4 Å": 0.18, "7 Å": 0.16, "10 Å": 0.13, "12 Å": 0.1, "14 Å": 0.06}}}, "run_times": ["search of the defect's forms with the learned potential PET-MAD (289 atoms): 152 s on 16 vCPUs (Intel Xeon).", "relaxation with r²SCAN, 5 runs (289 atoms): 139 to 1,232 s each on 16 vCPUs (AMD EPYC, AMD EPYC 9755, Intel Xeon).", "single point with r²SCAN, 4 runs (289 atoms): 343 to 1,191 s each on 32 vCPUs (AMD EPYC, Intel Xeon).", "relaxations with a learned potential, and not DFT (289 atoms): 12 s on one shared H100.", "single point with HSE06 (289 atoms): 304 s on one H200.", "run in the DFT code that needed a larger machine (289 atoms): 11,041 s on 60 vCPUs (Intel Xeon).", "single point with HSE06 (289 atoms): 479 s on one H100.", "single point with LAK, 2 runs (289 atoms): 721 to 1,961 s each on 32 vCPUs (AMD EPYC, AMD EPYC 9755).", "single point with PBEsol, 2 runs (289 atoms): 436 to 759 s each on 32 vCPUs (AMD EPYC)."]}